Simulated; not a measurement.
{"formula": "Na2NiGaF7", "space_group": "Imma", "property": "lattice thermal conductivity", "of": {"temperature_K": 300}, "method": {"name": "harmonic phonons by finite displacements in r²SCAN+U", "program": "Our DFT code for the forces and phonopy 4.13 for the interpolation, with our own scripts for the force constants and sums", "known_error": "In our tests of r²SCAN, 11 of 136 crystals with a measured structure had an imaginary mode, and in 7 crystals whose lowest mode was at 20i to 73i cm⁻¹, VASP's lay within 9 cm⁻¹ of it."}, "notes": ["Wavevectors q are in the reciprocal axes of the conventional cell. After ≡ comes the shortest equivalent one.", "The remaining notes are on the crystal's structure and ground state.", "In our tests on five chlorides and bromides, the gap in r²SCAN with a U was up to 1.5 eV too narrow. We have tested no fluoride, whose gap may be several eV too narrow.", "r²SCAN+U can choose the wrong magnetic order, or give one to a crystal that really has none."], "structure": {"cell": {"a": 7.131, "b": 10.194, "c": 7.409}, "sites": [["Na", "4a", 0, 0, 0], ["Na", "4c", 0.25, 0.25, 0.25], ["Ni", "4d", 0.25, 0.25, 0.75], ["Ga", "4b", 0, 0, 0.5], ["F", "4e", 0, 0.25, 0.8609], ["F", "8h", 0, 0.0881, 0.2721], ["F", "16j", 0.196, 0.115, 0.563]], "relaxed_in": "r²SCAN+U (U = 2.4 eV on Ni)", "starting_structure": "a calculated one from the Materials Project"}, "values": {"conductivity_W_per_m_K": null}, "ground_state": {"method": "r²SCAN+U", "program": "our DFT code", "energy_above_hull_meV_per_atom": 3, "magnetic_order": "antiferromagnetic"}, "notes_on_the_results": {"notes": ["No conductivity was calculated, since the Boltzmann equation needs every phonon to be real.", "There are imaginary modes at 1 of the 5 wavevectors that were calculated. The lowest calculated mode is 33i cm⁻¹ at the zone-boundary point q = (0, 0, 1) ≡ (0, 1, 0). It has 46% of its kinetic energy on Na, 42% on F and 11% on Ga. Na moves furthest. So the crystal would distort at 0 K, unless zero-point motion prevents it. Heat can make such a structure stable, which harmonic phonons can't show."]}, "run_times": {"this_property": ["Our DFT code, r²SCAN+U single point, 93 runs (spin-polarised): from 15 s (22 atoms, 4×4×4 k-mesh) to 65 s (44 atoms, 32 k-points) on 16 vCPUs (AMD EPYC), summing to 62 min.", "Our DFT code, PBEsol+U single point (22 atoms, 45 k-points, spin-polarised): 20 s on 4 vCPUs (AMD EPYC).", "Our DFT code, PBEsol+U single point (22 atoms, 144 k-points, spin-polarised): 15 s on 16 vCPUs (AMD EPYC).", "Our DFT code, PBEsol+U relaxation (22 atoms, 45 k-points, spin-polarised, 6 steps): 16 s on 16 vCPUs (AMD EPYC).", "Our DFT code, PBEsol+U single point with band energies, 2 runs (22 atoms, 144 k-points, spin-polarised): 14 s (bands at 5 k-points) and 21 s (bands at 76 k-points) on 16 vCPUs (AMD EPYC).", "Our DFT code, PBEsol+U DFPT permittivity and Born charges with their ground state (22 atoms, 45 k-points, further k-points of its own for the field's response, spin-polarised): 61 s on 16 vCPUs (AMD EPYC).", "phonopy, phonon spectrum and thermal properties from given force constants (22 atoms): 7 s on 4 vCPUs (AMD EPYC).", "phonopy, phonon density of states from given force constants (22 atoms): 3 s on 4 vCPUs (AMD EPYC).", "Together these used 17 vCPU-hours."]}}